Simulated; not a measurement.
{"formula": "NaPaBr6", "space_group": "C2/m", "property": "effective masses", "method": {"name": "r²SCAN+rVV10 without spin–orbit coupling or phonons, as the bare bands' conductivity masses, averaged over each edge's carriers at 300 K", "program": "The DFT code and BoltzTraP2 26.3.1"}, "notes": ["A carrier's mass is the harmonic mean over directions.", "The distance to the next band is the least at one k-point, among the states within 0.1 eV of the edge.", "A density-of-states mass gives the effective density of states at 300 K, and can lie under the conductivity mass where a band isn't parabolic.", "Values are capped at 50 mₑ. A heavier mass is only rough, and the interpolation's noise can make it far too light.", "In reality an actinide's 5f bands are much changed by spin–orbit coupling and by correlation, which are left out, so the figures for any edge that is made of them are only a rough guide.", "Coordinates of k are in the reciprocal axes of the conventional cell.", "The remaining notes are on the crystal's structure and ground state.", "Few compounds of Pa have been made, so a missing competing phase is likelier than usual.", "Where empty 5f levels set the gap, that in r²SCAN+rVV10 can be far narrower than a hybrid functional's, and we haven't tested it against measurement.", "With spin–orbit coupling a gap in r²SCAN+rVV10 is usually too narrow, so it needn't be nearer the real one than the gap without."], "caution": "Some of these results are doubtful; see the notes after them.", "values": {"electron_mass_mₑ": "over 50", "electron_masses_by_direction_mₑ": {"along b": "over 50", "at 20° from a": "over 50", "at 20° from the normal to the ab plane": "over 50"}, "electron_mass_within_layers_mₑ": "over 50", "electron_density_of_states_mass_mₑ": 35, "effective_density_of_conduction_states_at_300_K_per_cm3": 5.3e+21, "conduction_bottom_at": "zone-boundary point k = (0, 1, 0.5)", "distance_to_the_next_conduction_band_eV": 0.16, "hole_mass_mₑ": 4.5, "hole_masses_by_direction_mₑ": {"at 12° from c": 2.9, "along b": 5.6, "at 12° from the normal to the bc plane": 7.0}, "hole_mass_within_layers_mₑ": 4.1, "hole_density_of_states_mass_mₑ": 7.1, "effective_density_of_valence_states_at_300_K_per_cm3": 4.7e+20, "valence_top_at": "near k = (0.37, 1, −0.39)", "distance_to_the_next_valence_band_eV": 0.0}, "structure": {"cell": {"a": 7.053, "b": 11.616, "c": 6.919, "beta": 107.86}, "sites": [["Na", "2a", 0, 0, 0], ["Pa", "2d", 0, 0.5, 0.5], ["Br", "4i", 0.2513, 0, 0.7282], ["Br", "8j", 0.2243, 0.3347, 0.7426]], "relaxed_in": "r²SCAN+rVV10", "starting_structure": "a calculated one from the Alexandria database"}, "ground_state": {"method": "r²SCAN+rVV10", "program": "dft", "energy_above_hull_meV_per_atom": 0, "magnetic_order": "none"}, "notes_on_the_results": {"notes": ["The conduction band comes within 0.02 eV of its bottom at a point near k = (0.37, 1, −0.39) too.", "Electrons, whose edge lies at the zone-boundary point k = (0, 1, 0.5): 660 mₑ along b, 850 at 20° from a and 1800 at 20° from the normal to the ab plane, with a harmonic mean of 920. Within the layers the mass runs from 850 mₑ at 20° from a to 1800 at 20° from the normal to the ab plane, with a harmonic mean of 1100. Their band comes within 0.02 eV of that edge at a point near k = (0.37, 1, −0.39), where the gap counts as direct. Their density-of-states mass, with all bands and valleys, is 35.4 mₑ. At the edge's own wavevector, the next band lies 0.26 eV higher. Among the states within 0.1 eV of the edge, that vertical distance falls to about 0.16 eV.", "With spin–orbit coupling the conduction bottom is at Γ, so the electrons' masses may differ from these."], "on_the_method": {"known_error": "We have no test on bands as narrow as its electrons' and holes', whose masses depend strongly on the functional, and whose real carriers often hop as small polarons."}}, "run_times": {"this_property": ["r²SCAN+rVV10 single point with band energies, 5 runs (8 atoms, 32 k-points): from 4 s (bands at 64 k-points) to 12 s (bands at 320 k-points) on 16 vCPUs, summing to 36 s.", "r²SCAN+rVV10 single point with band energies, 2 runs (8 atoms, 32 k-points): 4 s (bands at 1 k-point) and 6 s (bands at 10 k-points) on 4 vCPUs (AMD EPYC).", "BoltzTraP2, band interpolation and Boltzmann transport (8 atoms, 8 bands, 586 irreducible k-points): 26 s on 4 vCPUs (Intel Xeon).", "Together these used 12 vCPU-minutes."]}}